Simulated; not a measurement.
{"formula": "RbCuZrS3", "space_group": "Cmcm", "property": "relaxed structure and ground state", "method": {"name": "optB86b-vdW", "program": "VASP 6.6.1", "in_general": "The crystal is relaxed with density functional theory in VASP, a plane-wave PAW code, using optB86b-vdW, a nonlocal van der Waals functional, with spin. DFT starts from a learned potential's guess (PET-MAD or PET-OMat) where that lies near the starting structure, and from the starting structure too where the guess goes far. A few collinear magnetic orders are tried wherever a moment survives, and the relaxation keeps the starting symmetry unless such an order lowers it. All this is at 0 K, for perfectly ordered crystals, without zero-point energy, spin–orbit coupling or a Hubbard U. VASP gives the energies, forces and stresses, and our own optimiser moves the atoms and the cell, with the stress corrected for the finite cutoff."}, "values": {"volume_Å3_per_atom": 22.18, "density_g_per_cm3": 4.2, "formation_energy_eV_per_atom": -1.378, "band_gap_eV": 0.62, "least_direct_gap_eV": 0.62, "magnetic_order": "none"}, "structure": {"cell": {"a": 3.746, "b": 14.536, "c": 9.774}, "sites": [["Rb", "4c", 0, 0.2564, 0.25], ["Cu", "4c", 0, 0.5353, 0.25], ["Zr", "4a", 0, 0, 0], ["S", "4c", 0, 0.9397, 0.25], ["S", "8f", 0, 0.3813, 0.5512]], "relaxed_in": "optB86b-vdW", "starting_structure": "a calculated one from the Alexandria database", "before_relaxation": {"space_group": "Cmcm", "cell": {"a": 3.785, "b": 14.941, "c": 9.861}, "sites": [["Rb", "4c", 0, 0.2562, 0.25], ["Cu", "4c", 0, 0.5328, 0.25], ["Zr", "4a", 0, 0, 0], ["S", "4c", 0, 0.94, 0.25], ["S", "8f", 0, 0.385, 0.5535]]}}, "notes_on_the_results": {"notes": ["Relaxed RbCuZrS₃: space group Cmcm, 12 atoms in the primitive cell, 22.18 Å³ per atom, 4.20 g/cm³", "Neighbours: Rb has 8 S (2 at 3.26, 4 at 3.36 and 2 at 3.46 Å). Cu has 4 S (2 at 2.29 and 2 at 2.33 Å) and 4 Zr at 3.12 Å [CuS₄ tetrahedron, angles 107 to 116°]. Zr has 6 S at 2.60 Å and 4 Cu at 3.12 Å [ZrS₆ octahedron]. S1 has 2 Cu at 2.33 Å (107° apart), 2 Zr at 2.60 Å and 2 Rb at 3.26 Å. S2 has 1 Cu at 2.29 Å, 2 Zr at 2.60 Å and 3 Rb (2 at 3.36 and 1 at 3.46 Å). The shortest Rb–Cu distance is 3.72 Å, Rb–Rb 3.75 Å, Cu–Cu 3.75 Å and Zr–Zr 3.75 Å.", "Formation energy: −1.378 eV per atom, from bcc Rb (space group Im-3m), fcc Cu (space group Fm-3m), hcp Zr (space group P6_3/mmc) and orthorhombic S₈ (space group Fddd).", "Magnetism: no moments survive from a start with parallel spins.", "Band gap (optB86b-vdW): 0.62 eV, direct, at Γ."]}, "run_times": {"this_calculation": ["The learned potential PET-MAD, first guess at the structure, which DFT may not use (12 atoms): 14 s on 4 vCPUs (Intel Xeon).", "VASP, optB86b-vdW single point, 2 runs (12 atoms): 82 s (20 k-points, spin-polarised, light settings) and 1.7 min (80 k-points) on 16 vCPUs (AMD EPYC).", "The learned potential PET-OMat, finite-difference Hessian to precondition DFT's relaxation (12 atoms): 8 s on 4 vCPUs (AMD EPYC).", "VASP, optB86b-vdW relaxation (12 atoms, 48 k-points, 4 steps): 3.1 min on 16 vCPUs (AMD EPYC).", "VASP, optB86b-vdW single point with band energies (12 atoms, 80 k-points, bands at 122 k-points): 3.6 min on 16 vCPUs (AMD EPYC).", "Together these used 2.6 vCPU-hours."]}}